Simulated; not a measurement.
{"formula": "Sc3Zn3Al2", "space_group": "Cmcm", "property": "plasma frequency and Fermi velocity", "method": {"name": "r²SCAN", "program": "The DFT code and BoltzTraP2 26.3.1", "known_error": "In our tests on 28 metals, its plasma frequencies missed the measured ones by 13% in the median and were mostly too high, most of all in the magnets Fe and FeSn, at 1.7 and 2.6 times the measured."}, "notes": ["BoltzTraP2 interpolated the bands from 949 irreducible k-points. The sums over the Fermi surface are at 300 K, without spin–orbit coupling. The plasma frequency is Drude's, unscreened. All electrons are taken to have one mean free path λ, which isn't calculated. Correlations that make electrons heavier are left out.", "These are the figures of the magnetic order that is given, and can change much with that order."], "caution": "The crystal's structure or ground state is in some doubt; see the notes after the results.", "values": {"plasma_frequency_eV": 3.06, "rms_fermi_velocity_1e5_m_per_s": 3.21, "resistivity_times_mean_free_path_1e-16_ohm_m2": 18.4, "lowest_plasma_frequency_eV": 2.83, "highest_plasma_frequency_eV": 3.34, "resistivity_times_mean_free_path_along_best_axis_1e-16_ohm_m2": 15.2, "resistivity_times_mean_free_path_along_worst_axis_1e-16_ohm_m2": 22.1, "spin_polarisation_of_current_percent": 7}, "structure": {"cell": {"a": 4.149, "b": 10.388, "c": 13.617}, "sites": [["Sc", "4c", 0, 0.1443, 0.25], ["Sc", "8f", 0, 0.4256, 0.1155], ["Zn", "4c", 0, 0.8542, 0.25], ["Zn", "8f", 0, 0.1034, 0.0418], ["Al", "8f", 0, 0.2845, 0.5928]], "relaxed_in": "r²SCAN", "starting_structure": "a calculated one from the Alexandria database"}, "ground_state": {"method": "r²SCAN", "program": "dft", "energy_above_hull_meV_per_atom": 55, "magnetic_order": "ferromagnetic", "kind_of_order_is_decided_in_this_method": false}, "notes_on_the_results": {"notes": ["The plasma frequency is 3.34 eV along a, 2.98 along b and 2.83 along c, with a root mean square of 3.06.", "The resistivity times λ is 15.2 × 10⁻¹⁶ Ω m² along a, 19.1 along b and 22.1 along c, with a harmonic mean of 18.4.", "The mean plasma frequency is 2.24 eV for the majority spin and 2.08 eV for the minority spin, which add in squares. In these sums the two spins have 0.40 and 0.24 states per eV and atom, with root-mean-square velocities of 2.97 and 3.59 × 10⁵ m/s. With one relaxation time, the current's spin polarisation is 7%, in favour of the majority spin.", "The remaining notes are on the crystal's structure and ground state.", "The magnetic order is undecided, since a rougher run with opposed spins, which are slight within the atomic spheres, ended near or below parallel spins and wasn't followed up. DFT often gives a metal weak moments that the real one lacks, so this one's may not be real."]}, "run_times": {"this_property": ["r²SCAN single point with band energies, 8 runs (16 atoms, 324 k-points, spin-polarised): from 35 s (bands at 60 k-points) to 1.7 min (bands at 320 k-points) on 16 vCPUs, summing to 9.7 min.", "BoltzTraP2, band interpolation and Boltzmann transport, 4 runs (16 atoms, 22 bands): from 4 s (60 irreducible k-points) to 10 s (949 irreducible k-points) on 4 vCPUs (AMD EPYC), summing to 26 s.", "Together these used 2.6 vCPU-hours."]}}